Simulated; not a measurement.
{"formula": "ScTa4C5", "space_group": "R-3m", "property": "Bader charges", "method": {"name": "r²SCAN, with Bader's analysis of the density", "program": "our DFT code", "known_error": "In our tests on over 100 crystals, our DFT code's and VASP's mean charges of an element differed by 0.01 e in the median, and by about 0.3 e at most, in perchlorates, where our DFT code's match a calculation with all the electrons."}, "notes": ["Sites are numbered by element in the order of the structure's list, and are given only where an element's atoms differ by 0.05 e or more.", "A Bader charge is not an oxidation state: in a salt it's usually smaller, and in an alloy it also counts how the atoms share the space.", "Our own script averages the atoms' charges, and gives any maximum of the density on a bond between two like atoms of a non-metal or metalloid to those atoms.", "Electrons between the atoms, as in an electride, count as an atom's unless the density has a maximum there.", "The values leave out spin–orbit coupling."], "values": {"mean_charges_e": {"Sc": 1.72, "Ta": 2.04, "C": -1.98}, "charges_of_unlike_sites_e": {"Ta1": 2.0, "Ta2": 2.08, "C1": -2.01, "C2": -1.98, "C3": -1.96}, "mean_basin_volumes_Å3": {"Sc": 8.9, "Ta": 10.7, "C": 12.3}}, "structure": {"cell": {"a": 3.171, "c": 39.051}, "sites": [["Sc", "3a", 0, 0, 0], ["Ta", "6c", 0, 0, 0.1993], ["Ta", "6c", 0, 0, 0.4007], ["C", "3b", 0, 0, 0.5], ["C", "6c", 0, 0, 0.101], ["C", "6c", 0, 0, 0.297]], "relaxed_in": "r²SCAN", "starting_structure": "a calculated one, made by putting other elements into a structure from the Materials Project or the Crystallography Open Database and relaxing it with the learned potential PET-OMat"}, "ground_state": {"method": "r²SCAN", "program": "our DFT code", "energy_above_hull_meV_per_atom": 34, "magnetic_order": "none"}, "notes_on_the_results": {"notes": ["The remaining notes are on the crystal's structure and ground state.", "Another structure of this formula, one from our own calculations in space group I4/m, lies 33 meV per atom below the crystal."]}, "run_times": {"this_property": ["Our DFT code, r²SCAN single point with Bader charges (10 atoms, 1,024 k-points): 28 s on 4 vCPUs (AMD EPYC)."]}}